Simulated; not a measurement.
{"series": "Al adatoms on Pt(111), under strain", "what_changes": "the biaxial strain", "about": "These values are gathered from the members' own records, and the series may have further members that aren't given here. A pair of members is compared in the methods that have both. The methods disagree on it if two put it in opposite orders, each by more than any stated margin, and it's otherwise too close to tell if one is within that margin. Signs are counted likewise. A percentage is null where the mean size is within the margin. Agreement between methods doesn't show that they're right.", "quantities": [{"quantity": "barrier for hopping, in the easiest direction, in eV", "methods_and_checks": [{"for": ["3% of biaxial compression", "1.5% of biaxial compression", "1.5% of biaxial tension", "3% of biaxial tension"], "about": "Plane-wave PAW in the DFT code. Sites and paths were searched on a learned potential that was corrected to each member's first method, and were converged in every semilocal one, while any hybrid's values are single points. A barrier for hopping is the highest saddle on the lowest route that was found from the adatom's lowest site to a copy of it, less that site's energy. On flat faces, mostly of metals, r²SCAN+rVV10's barriers have a median error of 26% against 87 measurements, which misses our mark of 20%. No strained, capped, alloyed or partly covered metal was among them."}, {"for": ["no strain"], "about": "Plane-wave PAW in the DFT code. Sites and paths were searched on a learned potential that was corrected to each member's first method, and were converged in every semilocal one, while any hybrid's values are single points. A barrier for hopping is the highest saddle on the lowest route that was found from the adatom's lowest site to a copy of it, less that site's energy. On flat faces, mostly of metals, r²SCAN+rVV10's barriers have a median error of 26% against 87 measurements, which misses our mark of 20%."}], "members": [{"member": "3% of biaxial compression", "note": "Its own record lists a doubt.", "PBEsol": 0.199, "RPBE": 0.194}, {"member": "1.5% of biaxial compression", "note": "Its own record lists a doubt.", "r²SCAN+rVV10": 0.248, "PBEsol": 0.224, "RPBE": 0.214}, {"member": "no strain", "note": "Its own record lists a doubt.", "r²SCAN+rVV10": 0.263, "PBEsol": 0.243, "RPBE": 0.229}, {"member": "1.5% of biaxial tension", "note": "Its own record lists a doubt.", "PBEsol": 0.257, "r²SCAN+rVV10": 0.268, "RPBE": 0.231}, {"member": "3% of biaxial tension", "note": "Its own record lists a doubt.", "PBEsol": 0.275, "r²SCAN+rVV10": 0.276, "RPBE": 0.25}], "agreement": {"margin": 0.02, "all methods": {"on_each_member's_sign": {"agree": 5, "disagree": 0}, "on_each_pair's_order": {"agree": 4, "disagree": 0, "too_close_to_tell": 6}}, "RPBE against PBEsol": {"on_each_member's_sign": {"agree": 5, "disagree": 0}, "on_each_pair's_order": {"agree": 5, "disagree": 0, "too_close_to_tell": 5}, "mean_difference": -0.016, "mean_absolute_difference_as_percent_of_the_mean_size": 6.7, "mean_absolute_difference_in_changes_between_members_as_percent_of_their_mean_size": 30.8}, "r²SCAN+rVV10 against PBEsol": {"on_each_member's_sign": {"agree": 4, "disagree": 0}, "on_each_pair's_order": {"agree": 1, "disagree": 0, "too_close_to_tell": 5}, "mean_difference": 0.014, "mean_absolute_difference_as_percent_of_the_mean_size": 5.6, "mean_absolute_difference_in_changes_between_members_as_percent_of_their_mean_size": 46.7}}}, {"quantity": "adsorption energy, in eV", "methods_and_checks": ["Plane-wave PAW in the DFT code. Sites and paths were searched on a learned potential that was corrected to each member's first method, and were converged in every semilocal one, while any hybrid's values are single points. An adsorption energy is from the clean slab and the free atom, and is negative where the atom binds. Against 26 measured adsorption energies of metal atoms, nearly all on metals, r²SCAN+rVV10's median error is 26% (0.53 eV; always guessing the measured median gives 15%), and it binds too strongly in 21. That misses our mark of 10%."], "members": [{"member": "3% of biaxial compression", "note": "Its own record lists a doubt.", "PBEsol": -5.078, "RPBE": -4.328}, {"member": "1.5% of biaxial compression", "note": "Its own record lists a doubt.", "r²SCAN+rVV10": -5.215, "PBEsol": -5.115, "RPBE": -4.363}, {"member": "no strain", "note": "Its own record lists a doubt.", "r²SCAN+rVV10": -5.277, "PBEsol": -5.18, "RPBE": -4.425}, {"member": "1.5% of biaxial tension", "note": "Its own record lists a doubt.", "PBEsol": -5.267, "r²SCAN+rVV10": -5.362, "RPBE": -4.514}, {"member": "3% of biaxial tension", "note": "Its own record lists a doubt.", "PBEsol": -5.392, "r²SCAN+rVV10": -5.472, "RPBE": -4.641}], "agreement": {"margin": 0.02, "all methods": {"on_each_member's_sign": {"agree": 5, "disagree": 0}, "on_each_pair's_order": {"agree": 10, "disagree": 0}}, "RPBE against PBEsol": {"on_each_member's_sign": {"agree": 5, "disagree": 0}, "on_each_pair's_order": {"agree": 10, "disagree": 0}, "mean_difference": 0.752, "mean_absolute_difference_as_percent_of_the_mean_size": 14.4, "mean_absolute_difference_in_changes_between_members_as_percent_of_their_mean_size": 1.5}, "r²SCAN+rVV10 against PBEsol": {"on_each_member's_sign": {"agree": 4, "disagree": 0}, "on_each_pair's_order": {"agree": 6, "disagree": 0}, "mean_difference": -0.093, "mean_absolute_difference_as_percent_of_the_mean_size": 1.8, "mean_absolute_difference_in_changes_between_members_as_percent_of_their_mean_size": 6.8}}}]}